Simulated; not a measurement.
{"formula": "AgZnInSe3", "space_group": "Cm", "property": "point defect", "of": {"defect": "In vacancy"}, "method": {"name": "r²SCAN+rVV10 supercell at one k-point, searched from several starting structures in PBEsol, corrected for its size, and set against HSE06's band edges", "program": "VASP 6.6.1, with our DFT code for the band edges and the permittivity, and pydefect 0.10.1 for the correction", "known_error": "This sort of defect wasn't checked systematically, but donors' levels deeper than 0.1 eV were 0.4 eV from measured ones on average, and anion vacancies' 0.6 eV, and localised holes were up to 0.8 eV too deep; formation energies were 0.5 eV off for Schottky and Frenkel pairs, nearly all in halides, and a like calculation of neutral oxygen vacancies was 0.8 eV off."}, "notes": ["At a charge of −1 or above, the vacancy's holes can bond the anions around it in many ways. So further starting structures brought those anions together, or moved one towards the empty site. The most promising new structures, if any, were also relaxed in r²SCAN+rVV10, and count where it finds them clearly lower. A still lower one isn't ruled out.", "The remaining notes are on the crystal's structure and ground state.", "r²SCAN+rVV10 puts Cu's and Ag's filled d levels too high, so such a compound's gap is typically 0.6 to 1.1 eV too narrow, and can close."], "caution": "Some of these results are doubtful; see the notes after them.", "structure": {"cell": {"a": 13.861, "b": 4.132, "c": 5.985, "beta": 115.6}, "sites": [["Ag", "2a", 0, 0, 0], ["Zn", "2a", 0.3405, 0, 0.3465], ["In", "2a", 0.6696, 0, 0.6629], ["Se", "2a", 0.1792, 0, 0.9424], ["Se", "2a", 0.496, 0, 0.2661], ["Se", "2a", 0.8344, 0, 0.5642]], "relaxed_in": "r²SCAN+rVV10", "starting_structure": "a calculated one, made by putting other elements into a structure from the Materials Project or the Crystallography Open Database and relaxing it with the learned potential PET-OMat"}, "values": {"host_band_gap_eV": 0.95, "stable_charges": [1, -2], "further_charges_may_be_stable": true, "transition_levels": [{"charges": "+1/-2", "above_valence_band_eV": null, "below_conduction_band_eV": null}], "formation_energy_with_fermi_level_at_valence_band_top_eV": {"+1": 2.19, "-1": 2.61, "-2": 2.79, "-3": 3.88}, "formation_energy_with_fermi_level_in_mid_gap_eV": 1.84, "growth_for_these_energies": {"favours_the_defect": "most", "chemical_potentials_from_elements_at_0_K_eV": {"In": -1.73}, "in_equilibrium_with": ["the phases into which the crystal would decompose, in its place", "solid AgInSe₂ from the Materials Project", "solid AgSe₂ (structure by analogy)"]}, "opposite_growth": {"chemical_potentials_from_elements_at_0_K_eV": {"In": -1.02}, "in_equilibrium_with": ["the phases into which the crystal would decompose, in its place", "elemental Ag", "solid ZnSe from the Materials Project", "solid AgInSe₂ from the Materials Project", "solid ZnIn₂Se₄ from the Materials Project"], "adds_to_formation_energy_eV": 0.71}, "unpaired_electrons": {"+1": 0, "-2": 1}}, "ground_state": {"method": "r²SCAN+rVV10", "program": "our DFT code", "energy_above_hull_meV_per_atom": 18, "magnetic_order": "none"}, "notes_on_the_results": {"notes": ["Charges from +1 to −3 were calculated, in a supercell of 48 atoms whose images lie 10.2 Å apart. There, at one mean-value k-point, away from Γ, VASP relaxed 26 defect structures with PBEsol, and then, with r²SCAN+rVV10, the best at each charge that the defect held. A relaxation stops, often at its first step in the second functional, once it is predicted to gain under 4 meV more in the first or 8 meV in the second, and that gain is counted. One that runs out of steps may have up to 50 meV left. The size correction (after Kumagai and Oba) uses a static permittivity of 9.7 to 10.5 by axis, from our DFT code's perturbation theory with r²SCAN. That functional gives this crystal a direct gap of only 0.42 eV, so the permittivity is a rough one, from a coarse k-mesh that avoids the points of high symmetry.", "Aligned by the mean electrostatic potential, HSE06's valence-band top lies 0.36 eV below r²SCAN+rVV10's, and its conduction-band bottom 0.24 eV above r²SCAN+rVV10's, whose gap is 0.35 eV with the supercell's settings. Unless it is said below, a deep level stays put while those edges move, so its depth changes by that edge's shift.", "The level (+1/−2) isn't settled, since if the localised hole comes out too deep, it comes out too near the valence band. The crossing (+1/−3) doesn't depend on that, and lies 0.42 eV above the valence-band top.", "At a charge of −3, its 4 nearest Se (at first 2.55 to 2.63 Å away) move about 0.3 Å inwards. At a charge of +1, one Se atom nearby moves 2.4 Å, into the empty site, and then has 2 Se at 2.41 to 2.47 Å. At a charge of −2 the defect has the localised hole. 29% of its orbital is on one Se, with 31% in all on two Ag and 17% in all on two more Se nearby. The first Se's bond to Zn, of 2.32 Å, lengthens by 0.05 Å, and its 2 bonds to Ag, of 2.56 Å, shorten by 0.02 Å.", "At a charge of −1 it or the atoms near it can rearrange, but the best such structure that was found misses being stable by 0.03 eV where it comes nearest: one Se atom nearby moves 1.0 Å towards the site, and then has 1 Se at 2.44 Å, 1 Ag at 2.63 Å and 1 In at 2.66 Å, while one other Se atom moves 0.8 Å towards the site.", "These energies put the crystal 18 meV per atom above its competing phases of other formulas, which is within the functional's error, so it is taken as level with them, which narrows the chemical potentials' range or fixes them.", "With the Fermi level at the conduction-band bottom, Zn on In's site and a distant vacancy of Zn together cost 1.2 eV less, so there this vacancy may turn into such a pair.", "These numbers aren't settled, and are only for information. Counted from the valence-band top, the runs put the level (+1/−2) at 0.20 eV.", "The size correction reaches 2.3 eV, so the energy at a charge of −3 is less sure. Only the nearest neighbours are listed, so longer bonds may be left out."]}, "run_times": {"this_property": ["Our DFT code, r²SCAN single point, 2 runs (6 atoms): 14 s (64 k-points) and 22 s (243 k-points) on 4 vCPUs (AMD EPYC).", "Our DFT code, r²SCAN single point with band energies (6 atoms, 144 k-points, bands at 283 k-points): 15 s on 16 vCPUs (AMD EPYC).", "Our DFT code, r²SCAN single point with band energies, 2 runs (6 atoms): 9 s (135 k-points, bands at 4 k-points) and 14 s (144 k-points, bands at 10 k-points) on 4 vCPUs (AMD EPYC).", "Our DFT code, HSE06 single point with band energies (6 atoms, 135 k-points, bands at 1 k-point): 85 s on 16 vCPUs (AMD EPYC).", "Our DFT code, HSE06 single point (6 atoms, 135 k-points): 72 s on 16 vCPUs (AMD EPYC).", "Our DFT code, r²SCAN DFPT permittivity and Born charges with their ground state (6 atoms, 48 k-points): 2.8 min on 4 vCPUs (AMD EPYC).", "Our DFT code, r²SCAN DFPT Γ-point phonons with their ground state (6 atoms, 48 k-points): 4.2 min on 16 vCPUs (AMD EPYC).", "pydefect, finite-size charge corrections, 37 runs: 2 to 4 s each on 4 vCPUs, summing to 87 s.", "Its runs, timed or not, include those on the perfect crystal, and any on an element, but not those behind its hull of competing phases."]}}